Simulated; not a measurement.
{"formula": "YNiF6", "space_group": "P-1", "property": "refractive index and optical absorption", "method": {"name": "r²SCAN+U by independent particles, moved to HSE06's gap, without excitons, local fields, phonons or spin–orbit coupling", "program": "dft", "known_error": "We have no test on magnets, and in our tests on 54 other crystals with direct gaps over 1.2 eV, it missed the refractive index measured below the gap by 3% on average."}, "notes": ["The onsets share the error of HSE06's gap. In our tests on 44 magnetic insulators of 3d metals, HSE06 missed the measured gap, mostly an edge of absorption, by 0.7 eV on average, and was usually too wide.", "Coordinates of k are in the reciprocal axes of the conventional cell.", "The remaining notes are on the crystal's structure and ground state.", "In our tests on five chlorides and bromides, the gap in r²SCAN with a U was up to 1.5 eV too narrow. We have tested no fluoride, whose gap may be several eV too narrow.", "r²SCAN+U can choose the wrong magnetic order, or give one to a crystal that really has none.", "With a U, an order of the d orbitals can distort a crystal far more than it really does."], "caution": "Some of these results are doubtful; see the notes after them.", "values": {"refractive_index_at_long_wavelengths": 1.57, "electronic_permittivity": 2.48, "refractive_index_at_589_nm": 1.6, "refractive_index_at_589_nm_by_polarisation": {"at 51° from b": 1.57, "at 48° from b": 1.59, "at 25° from c": 1.65}, "birefringence_at_long_wavelengths": 0.079, "birefringence_at_589_nm": 0.086, "abbe_number": 22, "onset_of_direct_absorption_at_1_per_μm_eV": 3.17, "onset_above_band_gap_eV": 0.17, "onset_of_direct_absorption_at_10_per_μm_eV": 4.45, "direct_absorption_at_589_nm_per_μm": 0, "efficiency_of_an_ideal_solar_cell_0.5_μm_thick_by_direct_absorption_percent": 2.0}, "structure": {"cell": {"a": 5.025, "b": 5.156, "c": 5.437, "alpha": 64.11, "beta": 65.35, "gamma": 62.34}, "sites": [["Y", "1a", 0, 0, 0], ["Ni", "1h", 0.5, 0.5, 0.5], ["F", "2i", 0.1335, 0.7272, 0.7323], ["F", "2i", 0.2779, 0.58, 0.2751], ["F", "2i", 0.4046, 0.1395, 0.7367]], "relaxed_in": "r²SCAN+U (U = 2.4 eV on Ni)", "starting_structure": "a calculated one from the Alexandria database"}, "ground_state": {"method": "r²SCAN+U", "program": "dft", "energy_above_hull_meV_per_atom": 74, "magnetic_order": "ferromagnetic", "kind_of_order_is_decided_in_this_method": false}, "notes_on_the_results": {"notes": ["Every transition is moved up by 1.88 eV, which makes the least direct gap 3.13 eV, as in HSE06. The band gap in HSE06 is 2.99 eV, and without phonons nothing is absorbed between the two.", "The transition across r²SCAN+U's least direct gap, at a point near k = (0.21, 0.45, 0.25), is weak: its Kane energy 2|p|²/m is 0.01 eV, as a mean over polarisations. No transition at that point up to 3.0 eV higher has a mean Kane energy of 1 eV.", "Some polarisation reaches 1 per μm at 3.14 eV, and at 3.24 eV all of them do, a spread of 0.11 eV. The first polarisation lies at 47° from a and the last at 48° from a, 83° apart.", "Up to 10 eV, the mean ε₂, smoothed by 0.1 eV, has 5 peaks, of which the lowest in energy and the most prominent are 0.42 at 3.3 eV, 0.76 at 4.8 eV, 2.8 at 6.9 eV and 1.5 at 8.5 eV.", "Sunlight (AM1.5G) offers 1.9 mA/cm² above the band gap of 2.99 eV, of which a film 500 nm thick on a mirror, with no reflection at its front, absorbs 0.8 by direct transitions. With only the radiative loss of a perfect absorber with that gap, a film's efficiency would be 2.0%. That is as uncertain as the absorption near the edge.", "The shift exceeds the gap that it corrects, so the strength of the absorption near the edge is uncertain. Where that absorption is strong, the index is uncertain too, even at long wavelengths. In a magnet one shift for all transitions is crude, and those within an ion's own shell, which colour many such crystals, are missing.", "The remaining notes are on the crystal's structure and ground state.", "The crystal's relaxation began in space group Fm-3m with 8 atoms in the primitive cell, and didn't keep that symmetry.", "The magnetic order is undecided, since the lowest states are too close to rank with confidence.", "The gap depends on the order: in r²SCAN+U and on the same k-points, another state, with opposed spins and no net moment, has a gap that is 0.24 eV wider."]}, "run_times": {"this_property": ["HSE06 single point with band energies (8 atoms, 4×4×4 k-mesh, bands at 2 k-points, spin-polarised): 43 s on 16 vCPUs (AMD EPYC).", "r²SCAN+U single point with independent-particle optics (8 atoms, 392 k-points, 71 bands, k·p interpolation between the k-points, spin-polarised): 42 s on 16 vCPUs (AMD EPYC).", "r²SCAN+U single point with independent-particle optics (8 atoms, 392 k-points, 1 k-point for the optics, 21 empty bands, spin-polarised): 69 s on 16 vCPUs (AMD EPYC).", "Together these used 41 vCPU-minutes."]}}